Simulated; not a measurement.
{"formula": "Y2Si2O7", "space_group": "P2_1/m", "property": "point defect", "of": {"defect": "N on O's site", "site": ["O", "2e", 0.9897, 0.25, 0.3354]}, "method": {"name": "r²SCAN supercell at one k-point, searched from several starting structures in PBEsol, relaxed in VASP, given its energies by single points in our DFT code, corrected for its size, and set against HSE06's band edges", "program": "VASP 6.6.1 for the supercells' structures, with our DFT code for their energies, our DFT code for the band edges and the permittivity, and pydefect 0.10.1 for the correction", "known_error": "Twenty-four acceptors' levels were 0.26 eV from measured ones on average, and mostly too deep; formation energies were 0.5 eV off for Schottky and Frenkel pairs, nearly all in halides, and a like calculation of neutral oxygen vacancies was 0.8 eV off. All those tests but the oxygen vacancies' had VASP's energies for the supercells, and not our DFT code's. The cells weren't relaxed again in our DFT code, which would usually change the energies only slightly. A capture's relaxation and emission peak are more sensitive to that."}, "notes": ["Each charge's spin was chosen at a k-point that splits degenerate levels, and in PBEsol unless another came close there, so a higher one may be the true one. Only the nearest neighbours are listed, so longer bonds may be left out. HSE06 often makes so wide a gap too narrow, by a few tenths of an eV or, in the widest, by over 2 eV, so levels may lie further from one edge or both than is given, and one just inside the true gap may be missed. The edges' error also passes into the formation energies of charged states, and of those with a shallow or localised carrier.", "The remaining notes are on the crystal's structure and ground state.", "A real form can lie above another if it is made at high pressure or temperature. DFT can also misrank two forms, as r²SCAN puts rutile above anatase, and hcp Co above bcc.", "The gap in r²SCAN is typically 20 to 30% too narrow, by our tests."], "caution": "The crystal's structure or ground state is in some doubt; see the notes after the results.", "values": {"host_band_gap_eV": 7.07, "stable_charges": [1, 0, -1], "transition_levels": [{"charges": "+1/0", "above_valence_band_eV": null, "below_conduction_band_eV": null}, {"charges": "0/-1", "above_valence_band_eV": 2.08, "below_conduction_band_eV": 4.99}], "formation_energy_with_fermi_level_at_valence_band_top_eV": {"+1": null, "0": 2.68, "-1": 4.76}, "formation_energy_with_fermi_level_in_mid_gap_eV": 1.22, "growth_for_these_energies": {"favours_the_defect": "most", "chemical_potentials_from_elements_at_0_K_eV": {"N": -1.03, "O": -3.8}, "in_equilibrium_with": ["N₂ gas at 1000 K and 1 bar", "solid Y₂SiO₅ from the Materials Project", "solid Si₂ON₂ from the Materials Project"]}, "unpaired_electrons": {"+1": null, "0": 1, "-1": 0}, "capture_of_a_carrier": {"charge_before": 0, "captures": "electron", "zero_phonon_line_eV": 4.99, "relaxation_energy_eV": null, "mean_phonon_energy_meV": null, "huang_rhys_factor": null, "classical_barrier_to_nonradiative_capture_eV": null, "emission_peak_if_radiative_eV": null, "emission_width_at_300_K_eV": null}}, "structure": {"cell": {"a": 5.039, "b": 8.074, "c": 7.342, "beta": 108.82}, "sites": [["Y", "4f", 0.2296, 0.0079, 0.2521], ["Si", "2e", 0.1532, 0.25, 0.5732], ["Si", "2e", 0.7131, 0.25, 0.1326], ["O", "2e", 0.4279, 0.25, 0.1856], ["O", "2e", 0.9288, 0.25, 0.6872], ["O", "2e", 0.9897, 0.25, 0.3354], ["O", "4f", 0.2173, 0.5847, 0.9663], ["O", "4f", 0.3305, 0.0805, 0.5934]], "relaxed_in": "r²SCAN", "starting_structure": "a calculated one from the Materials Project"}, "ground_state": {"method": "r²SCAN", "program": "our DFT code", "energy_above_hull_meV_per_atom": 6, "magnetic_order": "none"}, "notes_on_the_results": {"notes": ["Charges from +1 to −1 were calculated, in a supercell of 66 atoms whose images lie 9.5 Å apart. There, at one mean-value k-point, away from Γ, VASP relaxed 13 defect structures with PBEsol, and then, with r²SCAN, the best at each charge that the defect held. A relaxation stops, often at its first step in the second functional, once it is predicted to gain under 4 meV more in the first or 8 meV in the second, and that gain is counted. One that runs out of steps may have up to 50 meV left. The size correction (after Kumagai and Oba) uses a static permittivity of 8.8 to 10.1 by axis. Of three sites it is on the one that is lowest at a charge of −1, by 0.81 and 0.83 eV in PBEsol. Its other charges were started only there, and on another site its levels may differ. Of the five sites that O has, only three were calculated.", "Aligned by the mean electrostatic potential, HSE06's valence-band top lies 0.82 eV below r²SCAN's, and its conduction-band bottom 0.27 eV above r²SCAN's, whose gap is 5.98 eV with the supercell's settings. Unless it is said below, a deep level stays put while those edges move, so its depth changes by that edge's shift.", "The formation energies and levels are from single points in our DFT code with r²SCAN, at the same k-point, on the structures that VASP relaxed: the perfect cell's and the defect's at charges of +1, 0 and −1. The elements' energies are our DFT code's too, as the chemical potentials are. The structures, the spins, the orbitals that decide which states count and the relaxation that follows a capture are VASP's. So are r²SCAN's own gap and band edges above, and the energy by which the perfect crystal traps a carrier, which therefore compares only roughly with the energies here.", "At a charge of −1, it has 2 Si at 1.67 Å and 2 Y at 2.37 Å, where O had 2 Si at 1.68 Å and 2 Y at 2.48 Å. At a charge of 0, with one unpaired electron and 60% of the atoms' spin on one N, it has 2 Si at 1.72 Å and 2 Y at 2.53 Å, where O had 2 Si at 1.68 Å and 2 Y at 2.48 Å. At a charge of +1, with two unpaired electrons and 61% of the atoms' spin on one N, it has 2 Si at 1.75 Å, where O had 2 Si at 1.68 Å and 2 Y at 2.48 Å (of which 2 Y are now 2.81 Å away), and lies 0.3 Å off the site.", "At a charge of 0 the defect can capture an electron from the conduction-band bottom, which frees 4.99 eV. The energy that the atoms then give to phonons is too sensitive to the small forces that were left on the initial structure, so it isn't given, and nor is what follows from it. Any error in HSE06's gap passes into these energies. The electron is taken from its band's edge, though by this method it first traps itself in this crystal, by 0.76 eV, which would lower the zero-phonon line by as much.", "N₂ and O₂ are taken as no richer than at 1000 K and 1 bar, and all else is at 0 K. With the Fermi level less than 2.31 eV below the conduction-band bottom its energy is below zero, so it would form until it had pushed the Fermi level back.", "With two or more holes, this defect may have a lower structure than the search found, since the atoms around it can then bond or move in more ways than were tried. So the values that this is likeliest to change aren't given, and the others are for the structures that were found.", "The remaining notes are on the crystal's structure and ground state.", "The crystal lies 6 meV per atom above another structure of this formula, a measured one (COD 2013549) in space group C2/m."]}, "run_times": {"this_property": ["Our DFT code, r²SCAN single point, 5 runs: from 6 s (22 atoms, 36 k-points) to 27 s (66 atoms, 1 k-point, spin-polarised) on 4 vCPUs, summing to 90 s.", "Our DFT code, HSE06 single point with band energies (22 atoms, 24 k-points, bands at 1 k-point): 43 s on 16 vCPUs (AMD EPYC).", "Our DFT code, r²SCAN single point with band energies (22 atoms, 72 k-points, bands at 4 k-points): 31 s on 4 vCPUs (Intel Xeon Platinum 8259CL).", "Our DFT code, r²SCAN DFPT Γ-point phonons, permittivity and Born charges with their ground state (22 atoms, 36 k-points, further k-points of its own for the field's response): 3.3 min on 4 vCPUs (Intel Xeon Platinum 8259CL).", "pydefect, finite-size charge corrections, 14 runs: 2 to 3 s each on 4 vCPUs (AMD EPYC), summing to 39 s.", "Its runs, timed or not, include those on the perfect crystal, and any on an element, but not those behind its hull of competing phases."]}}